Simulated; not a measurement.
{"formula": "Pd3Te4", "space_group": "C2/m", "property": "plasma frequency and Fermi velocity", "method": {"name": "r²SCAN", "program": "The DFT code and BoltzTraP2 26.3.1", "known_error": "In our tests on 28 metals, its plasma frequencies missed the measured ones by 13% in the median and were mostly too high, most of all in the magnets Fe and FeSn, at 1.7 and 2.6 times the measured."}, "notes": ["BoltzTraP2 interpolated the bands from 7352 irreducible k-points. The sums over the Fermi surface are at 300 K, without spin–orbit coupling. The plasma frequency is Drude's, unscreened. All electrons are taken to have one mean free path λ, which isn't calculated. Correlations that make electrons heavier are left out."], "caution": "The crystal's structure or ground state is in some doubt; see the notes after the results.", "structure": {"cell": {"a": 13.255, "b": 4.177, "c": 7.005, "beta": 121.46}, "sites": [["Pd", "2a", 0, 0, 0], ["Pd", "4i", 0.259, 0, 0.2745], ["Te", "4i", 0.1178, 0, 0.4598], ["Te", "4i", 0.3651, 0, 0.0241]], "relaxed_in": "r²SCAN", "starting_structure": "a calculated one from the Alexandria database"}, "values": {"plasma_frequency_eV": 4.03, "rms_fermi_velocity_1e5_m_per_s": 5.81, "resistivity_times_mean_free_path_1e-16_ohm_m2": 18.9, "lowest_plasma_frequency_eV": 3.65, "highest_plasma_frequency_eV": 4.7, "resistivity_times_mean_free_path_along_best_axis_1e-16_ohm_m2": 14.6, "resistivity_times_mean_free_path_along_worst_axis_1e-16_ohm_m2": 22.3}, "ground_state": {"method": "r²SCAN", "program": "dft", "energy_above_hull_meV_per_atom": 12, "magnetic_order": "none"}, "notes_on_the_results": {"notes": ["The plasma frequency is 4.70 eV at 16° from a, 3.66 at 16° from the normal to the ab plane and 3.65 along b, with a root mean square of 4.03.", "The resistivity times λ is 14.6 × 10⁻¹⁶ Ω m² at 14° from a, 21.9 at 14° from the normal to the ab plane and 22.3 along b, with a harmonic mean of 18.9.", "The remaining notes are on the crystal's structure and ground state.", "Learned potentials relaxed some other structures of this formula and put them higher, and DFT didn't calculate them, so one may still be lower."]}, "run_times": {"this_property": ["r²SCAN single point with band energies, 14 runs (7 atoms, 288 k-points): from 10 s (bands at 138 k-points) to 32 s (bands at 1,339 k-points) on 16 vCPUs (AMD EPYC), summing to 4.5 min.", "BoltzTraP2, band interpolation and Boltzmann transport, 4 runs (7 atoms, 6 bands): from 9 s (138 irreducible k-points) to 62 s (2,678 irreducible k-points) on 4 vCPUs (Intel Xeon), summing to 98 s.", "BoltzTraP2, band interpolation and Boltzmann transport (7 atoms, 6 bands, 7,352 irreducible k-points): 2.3 min on 32 vCPUs (AMD EPYC).", "Together these used 2.5 vCPU-hours."]}}